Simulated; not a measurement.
{"formula": "Ce7BBr12", "space_group": "R-3", "property": "Bader charges", "method": {"name": "r²SCAN+U (U = 1 eV on Ce), with Bader's analysis of the density", "program": "our DFT code", "known_error": "In our tests on over 100 crystals, our DFT code's and VASP's mean charges of an element differed by 0.01 e in the median, and by about 0.3 e at most, in perchlorates, where our DFT code's match a calculation with all the electrons."}, "notes": ["Sites are numbered by element in the order of the structure's list, and are given only where an element's atoms differ by 0.05 e or more.", "A Bader charge is not an oxidation state: in a salt it's usually smaller, and in an alloy it also counts how the atoms share the space.", "Our own script averages the atoms' charges, and gives any maximum of the density on a bond between two like atoms of a non-metal or metalloid to those atoms.", "The remaining notes are on the crystal's structure and ground state.", "In our tests on UO₂, CeO₂ and CeF₃, the gap in r²SCAN+U was about 1 to 3 eV too narrow (against the measured gaps in Chen and Kaltsoyannis, J. Phys. Chem. C 126, 11426, 2022; Lukens et al., Chemical Science, 2023; and Itoh et al., Journal of Luminescence, 2009).", "r²SCAN+U can choose the wrong magnetic order, or give one to a crystal that really has none."], "values": {"mean_charges_e": {"Ce": 1.6, "B": -2.29, "Br": -0.74}, "charges_of_unlike_sites_e": {"Ce1": 1.71, "Ce2": 1.58}, "mean_basin_volumes_Å3": {"Ce": 23.5, "B": 25.0, "Br": 40.5}}, "structure": {"cell": {"a": 15.163, "c": 10.366}, "sites": [["Ce", "3a", 0, 0, 0], ["Ce", "18f", 0.0419, 0.1619, 0.3507], ["B", "3b", 0, 0, 0.5], ["Br", "18f", 0.0212, 0.5847, 0.1615], ["Br", "18f", 0.0484, 0.1832, 0.8366]], "relaxed_in": "r²SCAN+U (U = 1 eV on Ce)", "starting_structure": "a calculated one from the Alexandria database"}, "ground_state": {"method": "r²SCAN+U", "program": "our DFT code", "energy_above_hull_meV_per_atom": 0, "magnetic_order": "antiferromagnetic"}, "run_times": {"this_property": ["Our DFT code, r²SCAN+U single point with Bader charges, with its SCF unconverged (40 atoms, 80 k-points, spin-polarised): 21 min on 32 vCPUs (AMD EPYC).", "Our DFT code, r²SCAN+U single point with Bader charges (40 atoms, 80 k-points, spin-polarised): 1.8 h on 32 vCPUs (Intel Xeon).", "Together these used 69 vCPU-hours."]}}